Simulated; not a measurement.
{"subject": "Diffusion of one W adatom on two layers of pseudomorphic Ir on Rh(111)", "series": ["Adatoms on two layers of pseudomorphic Ir on Rh(111), in which the adatom changes", "W adatoms on Rh(111), with a pseudomorphic cap beneath them, in which the cap changes"], "substrate": "The cell has Ir₃₂Rh₄₈ and one adatom, in 10.69 × 10.69 Å at 60°, and is 24.1 Å high. It was cut from the fcc crystal (a = 3.780 Å in PBEsol), with close-packed rows along x, and its lowest 32 atoms are held. The added element's arrangement is a chosen model, begun on the sites that continue the metal's own stacking, and wasn't compared with others, such as mixed, clustered or misfitted ones. The clean slab was relaxed in each semilocal method, also from one random shake, which found nothing lower by over 0.02 eV. No other reconstruction was tried, whatever the real face does.", "method": {"PBEsol": "Plane-wave PAW in the DFT code, with a cutoff of 420 eV (the middle of a smooth one), 3 × 3 k-points centred on Γ, Gaussian smearing of 0.15 eV extrapolated to zero, and a dipole correction. Sites and saddles were run without spin, unless a test of each found a lower magnetic state. Each site and saddle is converged to 0.03 eV/Å on DFT's own forces, and each saddle's DFT curvature along its path is negative or nearly zero, unless a doubt says otherwise. Forces had an SCF tolerance of 1e-6 eV an atom, which is looser than the default. Each energy had the default, and the program's search for lower electronic states. In a magnetic slab that search keeps the order of the slab's moments.", "r²SCAN+rVV10": "Converged in the same way at its own lattice constant (+0.2%), with a cutoff of 570 eV. Its points began at PBEsol's, and it had no search of its own for other sites or paths.", "RPBE": "Converged in the same way at its own lattice constant (+1.9%), with a cutoff of 420 eV. Its points began at PBEsol's, and it had no search of its own for other sites or paths.", "search": "The learned potential PET-MAD-S v1.6.0 and then PET-OMAD-S v1.0.0, corrected to this case's 12 PBEsol points, proposed the structures. From 6 unlike places it found 2 sites and traced 2 paths between sites, and 4 exchanges with one surface atom, of which DFT followed the lowest if it came within about 0.6 eV of the hops. Every energy here is DFT's, but which sites a saddle joins, and the stability of each point in other directions, rest on that corrected potential. An exchange that DFT didn't follow can still end far below the adatom's lowest site.", "left_out": "The energies have no zero-point or thermal part, and no spin–orbit coupling. The cell is neutral, and the surface has no defects but those named."}, "known_errors": ["No measurement on a strained, capped, alloyed or partly covered metal was compared. Against 87 measured barriers on flat faces, mostly of metals, r²SCAN+rVV10's median error is 26% (0.08 eV), more often too high than too low, which misses our mark of 20%. Between cases that share an adatom or a substrate and differ by over 0.1 eV, it has the right order in 169 of 186 pairs, with a mean error of 47% of the mean difference. The measurements have errors too, and those of different laboratories sometimes differ severalfold. On the 67 that all three have, the median errors are 25% in r²SCAN+rVV10, 26% in PBEsol and 19% in RPBE.", "Against 26 measured adsorption energies of metal atoms, nearly all on metals, r²SCAN+rVV10's median error is 26% (0.53 eV; always guessing the measured median gives 15%), and it binds too strongly in 21. That misses our mark of 10%.", "A harder search from other starts, begun on another potential, was made for 24 random cases of this sort. It changed none of 31 barriers by over 0.03 eV, and 2 more had a value in only one of the searches. Rearranged structures are only met by chance, and it met one over 0.1 eV below the usual search's lowest in 1 of those cases. In one its lowest site was 1.6 eV (20%) higher.", "In 15 random cases on flat metals, two more layers with a finer k-mesh and more vacuum changed barriers by a mean of 0.01 eV (2% of their mean size) and at most 0.03 eV, and adsorption energies by a mean of 0.04 eV (1% or less of their mean size) and at most 0.14 eV. In 1 case the larger cell gave no barrier. In one more the two cells' lowest sites were unlike structures, 2.8 eV apart.", "In 11 random cases on flat metals, a wider cell changed barriers by a mean of 0.01 eV (3% of their mean size) and at most 0.07 eV, and adsorption energies by a mean of 0.04 eV (1% of their mean size) and at most 0.11 eV. In one more the two cells' lowest sites were unlike structures, 1.1 eV apart."], "meanings": "An adsorption energy is from the clean slab and the free atom, and is negative where the atom binds. A barrier for hopping is the highest saddle on the lowest route that was found from the adatom's lowest site to a copy of it, less that site's energy. A structure counts as rearranged, and not as a site, if an atom of the slab has left its place, or if the adatom lies over 2 Å below where it would touch the slab from above (by covalent radii).", "doubts": ["Some of these results are doubtful; see the notes after them."], "energies_eV": {"barrier for hopping, in the easiest direction": {"PBEsol": 0.644, "r²SCAN+rVV10": 0.647, "RPBE": 0.637}, "adsorption energy": {"PBEsol": -7.459, "r²SCAN+rVV10": -6.671, "RPBE": -6.25}}, "agreement_between_methods": ["The barrier for hopping spans 0.010 eV among these 3 methods, or 2% of their mean size.", "The adsorption energy spans 1.209 eV among these 3 methods, or 18% of their mean size.", "They agree on the sign of each energy that more than one of them gives."], "rates_per_second": {"about": "At 25, 100, 250 and 400 °C, for crossing one copy of that saddle from the site that its barrier counts from, by transition-state theory with no tunnelling or recrossing. Every method takes PBEsol's prefactors, which treat the adatom alone, on a held slab, as a quantum harmonic oscillator. The prefactors haven't been checked against measurements, and an error of 0.1 eV in a barrier changes a rate 49-fold at 25 °C and 5.6-fold at 400 °C.", "hopping, in the easiest direction": {"prefactor": "3.0e12, 3.0e12, 2.9e12, 2.9e12 (from vibrations of 3.4, 3.4 and 6.4 THz at the site, and 4.1 and 6.2 THz across the saddle)", "PBEsol": "3.9e1, 5.9e3, 1.8e6, 4.4e7", "r²SCAN+rVV10": "3.4e1, 5.4e3, 1.7e6, 4.2e7", "RPBE": "5.1e1, 7.4e3, 2.2e6, 5.0e7", "fastest_over_slowest": "1.5, 1.4, 1.2, 1.2"}}, "routes_in_PBEsol": {"barrier for hopping, in the easiest direction": "Routes of this height span the whole plane. On the corrected potential one of them has 2 moves, of 1.5 and 1.5 Å, and advances by (2.7, 0.0) Å."}, "sites_and_saddles_in_PBEsol": {"lowest site": {"place": "an hcp hollow (above an atom of the second layer)", "nearest_neighbours_A": "3 Ir at 2.34", "height_over_the_clean_slab's_outermost_atom_A": 1.8, "most_displaced_atom_of_the_slab": "Ir, by 0.16 Å", "adatom's_Bader_charge_e": 0.8, "adatom's_Hirshfeld_moment_muB": 0.0, "change_in_the_work_function_eV": -1.09, "atoms_around_the_adatom_A": "W 0.00 0.00 0.00; Ir 1.42 0.82 -1.67; Ir 0.00 -1.64 -1.67; Ir -1.42 0.82 -1.67; Ir 0.00 3.12 -1.80; Ir 2.70 -1.56 -1.80; Ir -2.70 -1.56 -1.80; Ir 0.00 0.00 -3.98"}, "saddle of the hop": {"energy_over_the_lowest_site_eV": 0.644, "place": "a bridge", "nearest_neighbours_A": "2 Ir at 2.29", "height_over_the_clean_slab's_outermost_atom_A": 1.79, "most_displaced_atom_of_the_slab": "Ir, by 0.20 Å", "adatom's_Bader_charge_e": 0.77, "adatom's_Hirshfeld_moment_muB": 0.0, "change_in_the_work_function_eV": -1.04, "adatom's_rough_share_of_the_motion_along_the_path": 0.88, "atoms_around_the_adatom_A": "W 0.00 0.00 0.00; Ir -0.77 -1.27 -1.74; Ir 0.72 1.30 -1.74; Ir 1.94 -1.12 -1.59; Ir -2.03 1.17 -1.67; Ir 3.34 1.20 -1.79; Ir 0.63 -3.50 -1.79; Ir -0.72 3.53 -1.80; Ir -3.42 -1.15 -1.80; Ir -0.71 0.41 -3.97"}, "other site 1": {"energy_over_the_lowest_site_eV": 0.183, "place": "an fcc hollow (above no atom of the second layer)", "nearest_neighbours_A": "3 Ir at 2.34", "height_over_the_clean_slab's_outermost_atom_A": 1.86, "most_displaced_atom_of_the_slab": "Ir, by 0.21 Å", "adatom's_Bader_charge_e": 0.8, "adatom's_Hirshfeld_moment_muB": 0.0, "change_in_the_work_function_eV": -1.06, "atoms_around_the_adatom_A": "W 0.00 0.00 0.00; Ir 0.00 1.64 -1.67; Ir -1.42 -0.82 -1.67; Ir 1.42 -0.82 -1.67; Ir -2.70 1.56 -1.86; Ir 2.71 1.56 -1.86; Ir 0.00 -3.12 -1.86"}}, "clean_surface": {"work_function_eV": {"PBEsol": 5.63, "r²SCAN+rVV10": 5.64, "RPBE": 5.35}, "top_layer's_d_band_centre_from_the_Fermi_level_eV": {"PBEsol": {"Ir": -2.35}}, "largest_Hirshfeld_moment_of_an_atom_muB": {"PBEsol": 0.0, "r²SCAN+rVV10": 0.39, "RPBE": 0.0}}, "free_atom": {"moment_muB": {"PBEsol": 6.0, "r²SCAN+rVV10": 6.0, "RPBE": 6.0}, "note": "Each is that method's lowest state, while the real atom has 4 unpaired electrons (by ASE's table)."}, "notes_on_the_results": {"doubts": ["For the lowest site, saddle of the hop, other site 1 and clean slab, the program warned in r²SCAN+rVV10 that it couldn't confirm the electronic state as the lowest.", "The clean slab is magnetic in r²SCAN+rVV10 (up to 0.39 μB on an atom), but not in PBEsol and RPBE. That magnetism may be an error of the functional, which its values then carry."]}, "run_times": ["r²SCAN+rVV10 relaxation of a bulk metal in the DFT code (1 atoms): 9 s on 8 vCPUs (AMD EPYC).", "r²SCAN+rVV10 relaxation of a clean slab (80 atoms): 1,915 s on 16 vCPUs (AMD EPYC).", "PBEsol relaxation of a bulk metal in the DFT code (1 atoms): 8 s on 8 vCPUs (AMD EPYC).", "PBEsol relaxation of a clean slab, 2 runs (80 atoms): 46 to 358 s each on 16 vCPUs (AMD EPYC, Intel Xeon).", "search for sites and paths on the learned potential PET-MAD-S v1.6.0 (81 atoms): 306 s on 8 vCPUs (AMD EPYC).", "PBEsol single points that steer the search in the DFT code, 3 runs (81 atoms): 51 to 203 s each on 16 vCPUs (AMD EPYC, Intel Xeon).", "search for sites and paths on the learned potential PET-OMAD-S v1.0.0, corrected to the DFT points so far, 3 runs (81 atoms): 92 to 198 s each on 8 vCPUs (AMD EPYC).", "PBEsol points that settle a minimum, and its search for lower states, in the DFT code, 2 runs (81 atoms): 700 to 940 s each on 16 vCPUs (Intel Xeon).", "PBEsol points that settle a saddle, and its search for lower states, in the DFT code (81 atoms): 480 s on 16 vCPUs (Intel Xeon).", "PBEsol single point of a clean slab, with the search for lower states, in the DFT code (80 atoms): 553 s on 16 vCPUs (Intel Xeon).", "PBEsol states of a free atom in the DFT code (1 atoms): 13 s on 8 vCPUs (AMD EPYC).", "PBEsol single points for the adatom's vibrations in the DFT code, 2 runs (81 atoms): 305 to 393 s each on 16 vCPUs (AMD EPYC 9755).", "r²SCAN+rVV10 single point of a clean slab, with the search for lower states, in the DFT code (80 atoms): 1,744 s on 16 vCPUs (AMD EPYC).", "r²SCAN+rVV10 states of a free atom in the DFT code (1 atoms): 43 s on 8 vCPUs (AMD EPYC).", "r²SCAN+rVV10 points that settle a minimum, and its search for lower states, in the DFT code, 2 runs (81 atoms): 1,784 to 2,192 s each on 16 vCPUs (Intel Xeon).", "r²SCAN+rVV10 points that settle a saddle, and its search for lower states, in the DFT code (81 atoms): 1,815 s on 16 vCPUs (AMD EPYC).", "RPBE relaxation of a bulk metal in the DFT code (1 atoms): 8 s on 8 vCPUs (AMD EPYC).", "RPBE relaxation of a clean slab, 2 runs (80 atoms): 90 to 567 s each on 16 vCPUs (AMD EPYC).", "RPBE single point of a clean slab, with the search for lower states, in the DFT code (80 atoms): 728 s on 16 vCPUs (Intel Xeon).", "RPBE states of a free atom in the DFT code (1 atoms): 13 s on 8 vCPUs (AMD EPYC).", "RPBE points that settle a minimum, and its search for lower states, in the DFT code, 2 runs (81 atoms): 411 s each on 16 vCPUs (AMD EPYC).", "RPBE points that settle a saddle, and its search for lower states, in the DFT code (81 atoms): 540 s on 16 vCPUs (AMD EPYC)."]}